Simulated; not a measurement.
{"formula": "Cs2Hg3S4", "space_group": "Ibam", "property": "relaxed structure and ground state", "method": {"name": "B3LYP", "program": "dft", "in_general": "The crystal is relaxed with density functional theory in a plane-wave PAW code, using B3LYP, a hybrid functional that was fitted to molecules, with a fifth of exact exchange, with spin. DFT starts from a learned potential's guess (PET-MAD or PET-OMat) where that lies near the starting structure, and from the starting structure too where the guess goes far. A few collinear magnetic orders are tried wherever a moment survives, and the relaxation keeps the starting symmetry unless such an order lowers it. All this is at 0 K, for perfectly ordered crystals, without zero-point energy, spin–orbit coupling, a Hubbard U or long-range dispersion forces. Here r²SCAN relaxes each crystal first and searches its magnetic orders. B3LYP then relaxes it again on a coarser k-mesh, and its energy is corrected to the usual mesh by the change that r²SCAN shows between the two. In HSE06, where we tested it, that leaves an error of about 2 meV per atom in an insulator, and up to 20 in a metal. Where both functionals give a crystal no moments and a gap of over 0.15 eV, and r²SCAN shows that the coarser mesh displaces its structure, that is corrected in the same way."}, "structure": {"cell": {"a": 6.52, "b": 12.291, "c": 14.873}, "sites": [["Cs", "8j", 0.2455, 0.3754, 0], ["Hg", "4a", 0, 0, 0.25], ["Hg", "8g", 0, 0.3511, 0.25], ["S", "16k", 0.2276, 0.1271, 0.1453]], "relaxed_in": "B3LYP", "starting_structure": "a measured one from the Crystallography Open Database", "before_relaxation": {"space_group": "Ibam", "cell": {"a": 6.278, "b": 11.601, "c": 14.431}, "sites": [["Cs", "8j", 0.2418, 0.3788, 0], ["Hg", "4a", 0, 0, 0.25], ["Hg", "8g", 0, 0.3402, 0.25], ["S", "16k", 0.2205, 0.1316, 0.143]]}}, "values": {"volume_Å3_per_atom": 33.11, "density_g_per_cm3": 5.55, "formation_energy_eV_per_atom": -0.624, "band_gap_eV": 2.99, "least_direct_gap_eV": 3.01, "magnetic_order": "none"}, "measured": ["Measured at 293 K: a = 6.278 Å, b = 11.601 Å and c = 14.431 Å (Islam et al., Chemistry of Materials, 2014; COD 4002165). The relaxed volume is 13.4% larger. In the measured cell, the relaxed fractional coordinates put every atom within 0.13 Å of its measured place."], "notes_on_the_results": {"notes": ["Relaxed Cs₂Hg₃S₄: space group Ibam, 18 atoms in the primitive cell, 33.11 Å³ per atom, 5.55 g/cm³", "Neighbours: Cs has 8 S at 3.74 to 4.01 Å [CsS₈ cube]. Hg1 has 4 S at 2.66 Å [HgS₄ tetrahedron]. Hg2 has 2 S at 2.38 Å (167° apart) [2 more S at 3.49 Å]. S has 2 Hg at 2.38 and 2.66 Å (96° apart) and 4 Cs at 3.74 to 4.01 Å. The shortest Hg–Hg distance is 3.66 Å.", "Formation energy: −0.624 eV per atom, from bcc Cs (space group Im-3m), solid Hg (space group R-3m) and orthorhombic S₈ (space group Fddd).", "Magnetism: no moments.", "r²SCAN had relaxed the crystal to 30.12 Å³ per atom.", "Band gap (B3LYP): 2.99 eV, indirect, from a point near k = (0.44, 0.27, 0) to Γ. The least direct gap is 3.01 eV, at Γ. On this structure r²SCAN's gap is 2.10 eV, and its least direct gap is 2.12 eV. Here k is in the reciprocal axes of the conventional cell."]}, "run_times": {"this_calculation": ["r²SCAN single point, 4 runs (18 atoms): from 12 s (12 k-points) to 30 s (81 k-points) on 4 vCPUs (AMD EPYC), summing to 88 s.", "r²SCAN relaxation (18 atoms, 24 k-points, 4 steps): 5 s on 16 vCPUs (AMD EPYC).", "B3LYP relaxation (18 atoms, 12 k-points, 5 steps): 92 s on 16 vCPUs (Intel Xeon).", "r²SCAN single point with band energies, 2 runs (18 atoms, 24 k-points): 8 s (bands at 29 k-points) and 38 s (bands at 59 k-points) on 16 vCPUs (AMD EPYC).", "r²SCAN single point with band energies (18 atoms, 24 k-points, bands at 11 k-points): 18 s on 4 vCPUs (AMD EPYC).", "B3LYP single point with band energies (18 atoms, 24 k-points, bands at 3 k-points): 31 s on 32 vCPUs (AMD EPYC).", "Together these used 62 vCPU-minutes."]}}